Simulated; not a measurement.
{"material": "amorphous SiO₂/largely crystalline HfO₂ with an oxide layer of 75% V and 25% Y", "family": "dipole layers between amorphous silica and largely crystalline hafnia", "design": {"dopant": "V", "codopant": "Y", "share": 25}, "added_cations_1e14_per_cm2": {"V": 5.44, "Y": 1.81}, "method": "Learned potentials made this structure. NEP89 quenched the two films, and PET-MAD relaxed them, and then, with every mass set to 25 u, melted the middle of the stack at 5000 K, held it at 3200 K for 4.5 ps, cooled it to 1400 K in 9 ps and then to 100 K, and relaxed it. r²SCAN at 500 eV (PAW, Γ point, dipole correction) then relaxed it for up to 12 steps, towards 0.12 eV/Å. Atoms tagged 0 stayed where the potentials put them, and those tagged 2 moved as one body. The undoped stacks' and crystalline oxides' values were calculated beforehand in the DFT code, with the same PAW files. A threshold shift is the vacuum step of a blank, which is the same stack with a layer of HfO₂, less this stack's.", "check_against_measurements": "This method missed its check: for six elements, differences between mean shifts were 0.32 V off, where 0.25 was allowed and predicting no change gives 0.44. That supports a large change's direction, and not its size. The other quantities are unchecked. No measured shift was compared for V. Measured with Y alone, in other stacks: −0.14 V for 0.1 nm of its oxide, and −0.22 V for 0.7 nm (Zheng et al., IEEE Transactions on Electron Devices, 2022).", "limits": "There is no silicon channel, gate metal or fixed charge, and the layer was put at the interface by hand. The potentials have no explicit long-range electrostatics. PET-MAD's energies favour large dipoles more than r²SCAN's do, so it probably exaggerates differences between layers. The slab's free faces can set its gap. The melt's height is fixed by an assumed volume for each oxide, which the added thickness mostly repeats.", "note": "This is one small glass. Its step scatters from glass to glass by 0.6 to 1.2 V, depending on the layer, so only the mean of many is a prediction. A state's shares are as the DFT code divides it among the atoms, and another division would give other shares.", "zero_of_the_shifts": "The blank only adds HfO₂ to HfO₂, which should shift nothing, yet its vacuum step lies 0.26 ± 0.05 V from that of the stack with no layer, for an unknown cause. So the zero of these shifts is unsure by about that much, and those from the blank were mostly more negative than the measured ones.", "threshold_shift_of_all_cells_V": {"mean": -0.318, "standard_error": 0.074, "cells": 126, "mean_from_the_stack_with_no_layer": -0.05}, "r2SCAN": {"vacuum_step_hafnia_less_silica_eV": -0.528, "slab_gap_eV": 0.978, "highest_filled_state_shares": {"O": 0.96, "Si": 0.0, "Hf": 0.04, "Y": 0.0, "V": 0.0}, "lowest_empty_state_shares": {"O": 0.27, "Si": 0.0, "Hf": 0.01, "Y": 0.0, "V": 0.72}, "threshold_shift_V": -1.33, "largest_force_left_eV_per_angstrom": 0.081, "dopants": {"V": {"effective_coordination_number": 4.08, "oxygen_bond_angstrom": 1.736, "share_of_its_oxygens_on_Si": 0.18, "share_of_its_oxygens_on_Hf": 0.55}, "Y": {"effective_coordination_number": 5.75, "oxygen_bond_angstrom": 2.282, "share_of_its_oxygens_on_Si": 0.7, "share_of_its_oxygens_on_Hf": 0.2}}, "Si_O_Si_bridges": 43, "oxygens_on_one_Si": 11, "O_O_bonds": 0}, "structure_from_the_learned_potentials": {"cell_angstrom": [10.5, 10.5, 30.0], "elements": "O O Si O Si O O O O O Si Si O O O O O O O Si O O Si O O O O O Si O O O O Si O Si O Si O O Si O O O Si O O O Si O Si Si Si Si Si O O O O O O O O O Si Si Si Si O Si O Si Hf O O O Hf Hf O O O O O O Hf Hf O O O O O O O O O O O O O O O Hf Hf O O Hf Hf O O Hf Hf O O O Hf O O Hf Hf Hf O Hf O O O O O Hf O O Hf Hf O Hf O O O O Hf Hf O O Hf Hf Y O O V O O V O V O Y O V O O O O O O V V O O O O O", "tags": "00010011011110000011101100110101000001010110010010111111110011111000000011221221212122212111122122222211211112222122112211212112221121111212111211111111111111111111111111", "positions_angstrom": [[3.497, 2.172, 6.342], [4.709, 10.22, 8.669], [0.591, 2.062, 8.704], [7.477, 2.55, 9.353], [2.102, 1.363, 6.352], [1.678, 7.81, 5.244], [0.895, 1.841, 10.243], [4.112, 3.791, 12.534], [9.574, 1.588, 8.36], [8.784, 0.424, 10.472], [6.925, 3.968, 9.724], [9.393, 5.108, 11.263], [5.605, 3.717, 10.583], [1.025, 2.388, 5.686], [9.637, 4.157, 6.435], [4.038, 8.484, 5.896], [7.383, 0.137, 8.311], [5.687, 0.768, 6.502], [5.257, 7.856, 10.592], [4.816, 4.792, 11.464], [10.198, 6.157, 10.335], [10.448, 8.305, 8.977], [4.749, 1.062, 9.77], [7.977, 4.786, 10.586], [1.365, 6.654, 7.624], [8.922, 6.267, 8.055], [7.891, 7.464, 10.237], [2.426, 7.842, 9.895], [2.509, 8.99, 6.002], [9.974, 9.134, 12.147], [2.26, 10.498, 5.476], [3.636, 1.596, 10.888], [4.19, 7.248, 8.272], [8.236, 1.189, 9.179], [9.948, 6.637, 5.709], [6.011, 10.142, 7.643], [7.526, 5.428, 6.015], [3.933, 7.197, 9.859], [5.747, 3.474, 6.416], [7.83, 0.107, 12.774], [4.978, 2.168, 6.956], [9.146, 5.885, 12.643], [10.08, 3.702, 11.418], [4.911, 2.234, 8.599], [9.001, 5.64, 6.563], [6.017, 5.804, 12.023], [5.216, 6.1, 6.376], [1.629, 1.094, 7.9], [0.45, 2.404, 11.677], [0.963, 3.523, 8.063], [6.624, 7.314, 11.325], [9.311, 7.141, 9.373], [6.286, 0.487, 12.462], [3.279, 2.377, 12.312], [8.456, 7.608, 15.958], [3.826, 5.718, 10.57], [1.971, 6.698, 13.669], [1.778, 2.944, 12.37], [6.573, 4.87, 8.469], [2.074, 9.091, 7.554], [6.064, 1.756, 13.46], [5.96, 0.716, 10.86], [10.212, 1.241, 12.504], [3.199, 1.308, 13.561], [9.244, 0.028, 11.965], [6.244, 4.941, 6.862], [4.938, 7.596, 6.904], [1.471, 7.997, 8.55], [6.199, 8.6, 7.176], [1.042, 6.544, 6.025], [1.518, 5.007, 5.742], [0.704, 3.779, 6.461], [6.433, 1.149, 20.363], [4.343, 8.013, 20.935], [6.368, 6.617, 22.941], [9.868, 4.094, 22.751], [10.256, 5.503, 17.167], [8.117, 5.502, 23.233], [8.113, 9.381, 24.687], [7.036, 7.333, 15.142], [6.367, 4.093, 22.749], [9.589, 0.194, 18.386], [2.867, 6.616, 22.943], [1.214, 4.106, 17.103], [4.616, 5.503, 23.233], [1.116, 0.254, 23.219], [8.12, 6.942, 24.753], [3.385, 0.397, 16.105], [9.866, 1.374, 22.933], [4.528, 0.352, 21.085], [8.57, 8.045, 20.038], [4.438, 7.494, 14.272], [0.795, 8.682, 20.559], [4.614, 9.382, 24.691], [4.617, 6.941, 24.756], [1.632, 0.496, 20.943], [6.364, 9.345, 22.738], [4.615, 4.128, 24.702], [9.867, 6.62, 22.931], [4.615, 1.686, 24.748], [9.867, 9.348, 22.735], [6.368, 8.092, 24.324], [6.39, 4.4, 20.636], [5.055, 2.728, 20.316], [2.867, 9.343, 22.737], [7.332, 7.658, 18.621], [10.018, 0.111, 20.286], [0.63, 5.403, 21.041], [2.005, 3.413, 19.851], [1.116, 5.502, 23.232], [9.867, 8.09, 24.318], [1.118, 4.128, 24.704], [1.116, 1.686, 24.75], [6.065, 0.456, 18.549], [2.867, 8.091, 24.324], [2.866, 1.369, 22.932], [7.638, 2.835, 20.3], [9.497, 10.398, 16.476], [9.867, 2.836, 24.331], [6.366, 2.835, 24.329], [8.372, 6.56, 17.311], [10.262, 7.05, 20.397], [8.115, 4.128, 24.706], [6.348, 5.946, 19.216], [2.865, 4.093, 22.748], [3.309, 10.43, 18.928], [2.702, 7.809, 19.029], [4.615, 0.253, 23.217], [1.112, 6.941, 24.753], [6.366, 1.369, 22.935], [4.712, 9.932, 17.544], [2.85, 9.231, 20.607], [8.116, 1.686, 24.752], [3.244, 1.733, 20.071], [8.129, 0.239, 21.049], [8.203, 5.291, 21.135], [10.23, 2.022, 20.271], [1.115, 9.381, 24.69], [9.676, 3.832, 20.571], [8.116, 0.256, 23.218], [0.418, 6.894, 18.42], [4.64, 5.343, 21.085], [4.418, 6.639, 19.567], [2.866, 2.835, 24.327], [10.359, 7.558, 13.465], [8.051, 8.904, 17.04], [5.402, 8.223, 18.358], [2.686, 7.615, 14.852], [7.028, 7.914, 12.756], [3.422, 2.445, 18.073], [5.805, 8.529, 14.241], [3.451, 5.254, 18.347], [1.8, 7.959, 17.513], [9.509, 8.693, 15.188], [7.517, 5.381, 14.028], [8.357, 3.281, 13.61], [7.353, 2.395, 14.585], [5.693, 9.504, 15.589], [9.338, 6.216, 15.239], [3.33, 8.284, 16.578], [5.354, 9.767, 13.027], [2.062, 9.171, 14.331], [0.779, 0.784, 15.405], [2.492, 3.844, 18.277], [2.323, 0.414, 14.854], [0.922, 9.307, 17.264], [1.442, 6.848, 16.099], [6.639, 3.7, 15.348], [9.565, 4.634, 18.754], [8.254, 1.261, 15.638]]}, "structure_after_r2SCAN": {"cell_angstrom": [10.5, 10.5, 30.0], "elements": "O O Si O Si O O O O O Si Si O O O O O O O Si O O Si O O O O O Si O O O O Si O Si O Si O O Si O O O Si O O O Si O Si Si Si Si Si O O O O O O O O O Si Si Si Si O Si O Si Hf O O O Hf Hf O O O O O O Hf Hf O O O O O O O O O O O O O O O Hf Hf O O Hf Hf O O Hf Hf O O O Hf O O Hf Hf Hf O Hf O O O O O Hf O O Hf Hf O Hf O O O O Hf Hf O O Hf Hf Y O O V O O V O V O Y O V O O O O O O V V O O O O O", "tags": "00010011011110000011101100110101000001010110010010111111110011111000000011221221212122212111122122222211211112222122112211212112221121111212111211111111111111111111111111", "positions_angstrom": [[3.497, 2.172, 6.342], [4.709, 10.22, 8.669], [0.591, 2.062, 8.704], [7.526, 2.579, 9.39], [2.102, 1.363, 6.352], [1.678, 7.81, 5.244], [0.891, 1.839, 10.24], [4.078, 3.89, 12.484], [9.574, 1.588, 8.36], [8.788, 0.413, 10.457], [6.955, 3.998, 9.744], [9.393, 5.158, 11.298], [5.619, 3.753, 10.58], [1.025, 2.388, 5.686], [9.637, 4.157, 6.435], [4.038, 8.484, 5.896], [7.383, 0.137, 8.311], [5.687, 0.768, 6.502], [5.232, 7.931, 10.575], [4.82, 4.852, 11.42], [10.187, 6.163, 10.314], [10.448, 8.305, 8.977], [4.751, 1.073, 9.755], [7.963, 4.852, 10.627], [1.365, 6.654, 7.624], [8.922, 6.267, 8.055], [7.876, 7.513, 10.206], [2.422, 7.879, 9.891], [2.509, 8.99, 6.002], [9.98, 9.169, 12.124], [2.26, 10.498, 5.476], [3.644, 1.635, 10.86], [4.19, 7.248, 8.272], [8.236, 1.189, 9.179], [9.948, 6.637, 5.709], [6.011, 10.142, 7.643], [7.526, 5.428, 6.015], [3.925, 7.243, 9.852], [5.747, 3.474, 6.416], [7.833, 0.162, 12.763], [4.978, 2.168, 6.956], [9.221, 5.995, 12.657], [10.059, 3.731, 11.378], [4.911, 2.234, 8.599], [9.001, 5.64, 6.563], [5.993, 5.884, 11.969], [5.216, 6.1, 6.376], [1.629, 1.094, 7.9], [0.432, 2.441, 11.654], [0.963, 3.523, 8.063], [6.601, 7.387, 11.293], [9.306, 7.154, 9.367], [6.323, 0.616, 12.403], [3.28, 2.474, 12.244], [8.449, 8.091, 15.914], [3.827, 5.754, 10.517], [2.034, 6.942, 13.637], [1.765, 2.996, 12.325], [6.573, 4.87, 8.469], [2.074, 9.091, 7.554], [6.118, 1.949, 13.313], [6.001, 0.789, 10.799], [10.195, 1.289, 12.493], [3.284, 1.453, 13.516], [9.247, 0.059, 11.957], [6.244, 4.941, 6.862], [4.938, 7.596, 6.904], [1.471, 7.997, 8.55], [6.199, 8.6, 7.176], [1.042, 6.544, 6.025], [1.518, 5.007, 5.742], [0.704, 3.779, 6.461], [6.492, 1.92, 20.27], [4.406, 8.768, 20.744], [6.44, 7.426, 22.782], [9.94, 4.903, 22.592], [10.25, 5.994, 17.086], [8.189, 6.31, 23.074], [8.185, 10.189, 24.528], [7.01, 7.746, 15.172], [6.439, 4.901, 22.59], [9.626, 0.772, 18.226], [2.939, 7.425, 22.784], [1.282, 4.67, 16.962], [4.688, 6.311, 23.074], [1.188, 1.063, 23.06], [8.192, 7.75, 24.594], [3.313, 0.794, 16.085], [9.938, 2.182, 22.774], [4.631, 1.149, 20.946], [8.632, 8.916, 19.87], [4.45, 7.723, 14.311], [0.806, 9.314, 20.481], [4.686, 10.19, 24.532], [4.689, 7.75, 24.597], [1.686, 1.196, 20.788], [6.436, 10.154, 22.579], [4.687, 4.936, 24.543], [9.939, 7.428, 22.772], [4.687, 2.495, 24.589], [9.939, 10.156, 22.577], [6.44, 8.9, 24.165], [6.467, 5.17, 20.494], [5.148, 3.51, 20.125], [2.939, 10.151, 22.578], [7.36, 8.397, 18.538], [10.041, 0.724, 20.152], [0.701, 6.109, 20.871], [2.069, 4.089, 19.679], [1.188, 6.311, 23.073], [9.939, 8.898, 24.159], [1.19, 4.937, 24.545], [1.188, 2.494, 24.591], [6.135, 1.184, 18.44], [2.939, 8.9, 24.165], [2.938, 2.177, 22.773], [7.736, 3.601, 20.312], [9.529, 10.86, 16.356], [9.939, 3.644, 24.172], [6.438, 3.643, 24.171], [8.486, 7.226, 17.346], [10.186, 7.708, 20.399], [8.187, 4.936, 24.547], [6.387, 6.678, 19.062], [2.937, 4.901, 22.589], [3.374, 11.081, 18.842], [2.672, 8.455, 18.956], [4.687, 1.061, 23.058], [1.184, 7.749, 24.594], [6.438, 2.178, 22.776], [4.791, 10.643, 17.494], [2.834, 9.906, 20.495], [8.188, 2.494, 24.593], [3.315, 2.436, 19.93], [8.181, 0.999, 20.902], [8.337, 6.155, 20.932], [10.264, 2.646, 20.097], [1.187, 10.189, 24.531], [9.736, 4.448, 20.451], [8.188, 1.064, 23.059], [0.425, 7.388, 18.369], [4.713, 6.101, 20.937], [4.439, 7.35, 19.413], [2.938, 3.643, 24.168], [10.413, 7.686, 13.533], [7.984, 9.499, 16.859], [5.411, 8.925, 18.226], [2.685, 7.92, 14.836], [7.003, 7.937, 12.748], [3.514, 3.088, 17.933], [5.77, 8.807, 14.261], [3.48, 5.952, 18.161], [1.744, 8.418, 17.474], [9.561, 9.053, 15.131], [7.453, 5.768, 13.975], [8.296, 3.632, 13.465], [7.315, 2.744, 14.441], [5.571, 9.88, 15.506], [9.213, 6.567, 15.218], [3.268, 8.556, 16.49], [5.356, 9.921, 12.931], [2.104, 9.47, 14.263], [0.77, 1.175, 15.226], [2.576, 4.501, 18.105], [2.311, 0.699, 14.791], [0.932, 9.794, 17.161], [1.303, 7.314, 15.965], [6.556, 4.042, 15.189], [9.545, 5.045, 18.576], [8.274, 1.71, 15.498]]}, "run_times": ["melt and quench of 2 cells with the learned potential PET-MAD, 64 runs (170 atoms): 2,615 to 6,395 s each on 4 vCPUs (AMD EPYC, Intel Xeon).", "r²SCAN relaxation, 128 runs (170 atoms): 99 to 728 s each on 16 vCPUs (AMD EPYC, Intel Xeon).", "HSE06 single point, 4 runs (170 atoms): 606 to 1,028 s each on 16 vCPUs (AMD EPYC, Intel Xeon)."]}